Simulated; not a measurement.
{"formula": "ErIrSn", "space_group": "P-62m", "property": "Mössbauer parameters", "of": {"nucleus": "119Sn"}, "method": {"name": "r²SCAN", "program": "our DFT code", "known_error": "In our tests its isomer shifts missed 27 measured ones by 0.12 mm/s on average, and its splittings were typically a quarter off, and too large for tin(II)."}, "notes": ["The parameters are for atoms at rest. Velocities are for the γ ray of 23.87 keV. The splitting has the sign of eQVzz, for the excited level's tabulated quadrupole moment Q of −132 mb (Stone, IAEA, INDC(NDS)-0833, 2021).", "The isomer shift is against CaSnO₃ or SnO₂, from the density at the nucleus by a straight line that is fitted to the measured shifts of 27 sites. How well it ranks similar crystals hasn't been tested. Any hyperfine field from the 4f moments of Er is left out.", "Spin–orbit coupling is left out, which can move the gradients at and beside Ir and Sn. In our tests it moved some heavy elements' by next to nothing, and Bi's in Bi₂Se₃ by over half.", "Where the asymmetry is near 1, the signs and Vzz's axis say little.", "The remaining notes are on the crystal's structure and ground state.", "Er is calculated as trivalent, with its 4f electrons held in the core, so their moment and levels are left out. Its PAW file is pslibrary's, regenerated with an added f projector that was set by agreement with VASP.", "The ground state's values with spin–orbit coupling are our DFT code's without it, plus the changes that VASP finds in r²SCAN, since our DFT code can't add it with our PAW files that hold 4f electrons in the core."], "caution": "The crystal's structure or ground state is in some doubt; see the notes after the results.", "values": {"sites": {"Sn": {"isomer_shift_mm_per_s": 1.6, "quadrupole_splitting_mm_per_s": -0.41, "Vzz_1e21_V_per_m2": 4.3, "asymmetry": 0.95, "Vzz_axis": "along c"}}}, "structure": {"cell": {"a": 7.452, "c": 3.853}, "sites": [["Er", "3f", 0.4044, 0, 0], ["Ir", "1a", 0, 0, 0], ["Ir", "2d", "1/3", "2/3", 0.5], ["Sn", "3g", 0.7379, 0, 0.5]], "relaxed_in": "r²SCAN", "starting_structure": "a calculated one from the Materials Project"}, "ground_state": {"method": "r²SCAN", "program": "our DFT code", "energy_above_hull_meV_per_atom": 0, "magnetic_order_without_4f_moments": "none"}, "notes_on_the_results": {"notes": ["By Löwdin's projections, Sn's valence shell holds 1.32 s and 2.88 p electrons, of which the p orbital along the axis of Vzz holds 0.95 electrons, and the two across it 0.97 each on average. These counts move charge from anions to cations, so they compare only between sites with like neighbours, and to about 0.03 electron. In our tests an imbalance of under 0.2 electron followed the gradient poorly. In a few test crystals an s electron was worth about +3.6 mm/s of shift, and a p electron −0.4.", "The remaining notes are on the crystal's structure and ground state.", "Learned potentials relaxed some other structures of this formula and put them higher, and DFT didn't calculate them, so one may still be lower."]}, "run_times": {"this_property": ["Our DFT code, r²SCAN single point with electric field gradients (9 atoms, 2,541 k-points): 20 s on 16 vCPUs (AMD EPYC).", "Our DFT code, r²SCAN single point with electric field gradients (9 atoms, 1,377 k-points): 46 s on 4 vCPUs (AMD EPYC).", "Our DFT code, r²SCAN single point (9 atoms, 637 k-points): 28 s on 4 vCPUs (AMD EPYC).", "Together these used 10 vCPU-minutes."]}}